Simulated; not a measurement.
{"formula": "K2BaGeSe4", "space_group": "I-42m", "property": "relaxed structure and formation energy", "method": {"name": "r²SCAN+rVV10", "program": "dft"}, "notes": ["A learned potential took the relaxation's first steps, and DFT finished it. No distortion of lower symmetry was looked for, except any that an order of spins or orbitals brings, so the crystal may be unstable against one.", "The hull is built from a list of measured and predicted phases of these elements, in the same method. Most of those were relaxed by a learned potential and then loosely by DFT, which in a few left the potential's cell as it was.", "The formation energy is relative to bcc K, bcc Ba, diamond Ge and trigonal Se.", "Our list of phases has no other structure of this formula, so none was compared.", "The gap in r²SCAN+rVV10 is typically 20 to 30% too narrow, by our tests."], "structure": {"cell": {"a": 7.823, "c": 7.757}, "sites": [["K", "4c", 0, 0.5, 0], ["Ba", "2a", 0, 0, 0], ["Ge", "2b", 0, 0, 0.5], ["Se", "8i", 0.1777, 0.1777, 0.3237]], "relaxed_in": "r²SCAN+rVV10", "before_relaxation": {"source": "a calculated one, made by putting other elements into a structure from the Materials Project or the Crystallography Open Database and relaxing it with the learned potential PET-OMat", "space_group": "I-42m", "cell": {"a": 8.058, "c": 7.869}, "sites": [["K", "4c", 0, 0.5, 0], ["Ba", "2a", 0, 0, 0], ["Ge", "2b", 0, 0, 0.5], ["Se", "8i", 0.1744, 0.1744, 0.3236]]}}, "values": {"formation_energy_eV_per_atom": -1.344, "energy_above_hull_meV_per_atom": 28, "cohesive_energy_eV_per_atom": 3.71, "band_gap_eV": 2.07, "gap_is_direct": true, "least_direct_gap_eV": 2.07, "density_g_per_cm3": 4.23, "volume_Å3_per_atom": 29.67, "magnetic_order": "none", "dimensions_of_bonding": 3, "is_polar": false, "nearest_neighbours_Å": {"Ge–Se": 2.39, "Ba–Se": 3.19, "K–Se": 3.19}, "neighbours": {"K": "8 Se (4 at 3.19 and 4 at 3.82 Å) [KSe₈ triangular dodecahedron]", "Ba": "8 Se (4 at 3.19 and 4 at 3.82 Å) [BaSe₈ triangular dodecahedron]", "Ge": "4 Se at 2.39 Å [GeSe₄ tetrahedron]", "Se": "1 Ge at 2.39 Å, 4 K (2 at 3.19 and 2 at 3.82 Å) and 2 Ba at 3.19 and 3.82 Å"}, "shortest_distances_of_other_pairs_Å": {"K–K": 3.88, "Ba–Ge": 3.88, "K–Ba": 3.91, "K–Ge": 3.91}, "lowest_mixture_of_other_formulas": [{"formula": "K4GeSe4", "space_group": "P-43n", "share_of_atoms": 0.562, "formation_energy_eV_per_atom": -1.191, "structure_is_from": "the Materials Project"}, {"formula": "Ba2GeSe4", "space_group": "P2_1/m", "share_of_atoms": 0.438, "formation_energy_eV_per_atom": -1.604, "structure_is_from": "the Materials Project"}], "energy_above_that_mixture_meV_per_atom": 28}, "notes_on_the_results": {"notes": ["Through its 8 Se, Ba shares edges with 2 Ge, and corners with 8 Ba and 4 Ge. Through its 4 Se, Ge shares edges with 2 Ba, and corners with 4 Ba. That count leaves out K.", "No moments survive from a start with parallel spins.", "The band gap is direct, at the zone-boundary point k = (1, 0, 0). Here k is in the reciprocal axes of the conventional cell."], "on_the_method": {"known_error": "On compounds with a large volume per atom in our tests, it missed measured formation enthalpies by 0.06 eV per atom and volumes by 1.7% on average. Its competing phases and elements may have used any of our builds. Put on one zero, their energies agreed within 0.13 meV per atom in nine of ten, but about one magnetic run in fifty ended in another state."}}, "run_times": {"relaxation_and_ground_state": ["The learned potential PET-MAD, first guess at the structure, which DFT may not use (8 atoms): 12 s on 4 vCPUs (AMD EPYC).", "r²SCAN+rVV10 single point, 2 runs (8 atoms): 17 s (32 k-points, spin-polarised) and 23 s (192 k-points) on 4 vCPUs (Intel Xeon).", "r²SCAN+rVV10 relaxation (8 atoms, 32 k-points, 6 steps): 25 s on 4 vCPUs (Intel Xeon).", "r²SCAN+rVV10 single point with band energies, 2 runs (8 atoms, 32 k-points): 13 s (bands at 3 k-points) and 20 s (bands at 34 k-points) on 4 vCPUs (Intel Xeon).", "Together these used 7.3 vCPU-minutes."]}}